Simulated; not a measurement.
{"film": "Co", "face": "Co(0001)", "precursor": "Co(acac)3", "co_reactants": ["(CH3)2NNH2"], "abbreviations": {"Hacac": "acetylacetone (enol), C5H8O2", "acac": "acetylacetonate, C5H7O2"}, "about": "A calculated cycle of thermal atomic layer deposition (ALD), in growth on one face of the film itself, so it says nothing of nucleation on another material. Its values are calculated, and use a measurement only where they say so. The precursor and the process may never have been tried, and volatility wasn't calculated. * marks an adsorbed species, (g) a gas and (s) a solid. Formulas show which atoms are joined, and no multiple bonds.", "caveat": "In rev-vdW-DF2's tests of this slab with Cl, CO and an adatom, a finer k-mesh than the energies' moved an energy of adsorption by up to 0.02 eV (1.2%), a wider cell (where the site was the same) by 0.01 eV (0.7%), and more held layers by 0.02 eV (0.9%), where the percentages are of those energies' mean size. r²SCAN+rVV10 makes the clean slab a stronger magnet than rev-vdW-DF2 does (1.80 μB an atom against 1.67), and can stand apart on it: counted from CH₄ and H₂, it puts a C atom 0.67 eV higher, against at most 0.13 on the pure metals without spin.", "series": ["Thermal ALD on Co(0001) with (CH3)2NNH2, in which the metal's precursor changes", "Thermal ALD on Co(0001) from Co(acac)3, in which the co-reactant changes", "Thermal ALD from Co(acac)3 and (CH3)2NNH2, in which the film or its face changes"], "conditions": "Co(acac)3 at 10 Pa for 2 s, then (CH3)2NNH2 at 100 Pa for 10 s, each followed by 5 s in vacuum.", "method": {"slab": "The slab was cut from the crystal at rev-vdW-DF2's lattice (a = 2.478, c = 4.003 Å), and is 6.0 Å thick, with its lowest 50% of atoms held. It's a magnet in rev-vdW-DF2, with up to 1.7 μB on an atom, and the learned potentials that proposed its structures take no spin.", "dft": "Plane-wave PAW DFT in our DFT code. Each adsorbed fragment and each step was calculated alone on a slab about 11 to 14 Å wide. Learned potentials proposed poses and paths, and rev-vdW-DF2 gave the structures and the adsorbates' harmonic vibrations. r²SCAN+rVV10, optB88-vdW and RPBE are single points on those. optB88-vdW is close kin to rev-vdW-DF2, so their agreement shows little. RPBE has no dispersion, and can leave a molecule unbound on those structures, which acts as a false barrier to its landing, so its kinetics means little for bulky precursors.", "network": "The steps were listed by rule: the loss of each ligand, the scissions of small fragments, chosen transfers of H and of ligands, and the ways to volatile products. A step outside that list may be faster. A metal complex or silane that any of our cycles doses is taken only in the pose in which it lands, even where a step makes it on the face. Some have a form that is lower by 0.2 to about 2 eV, so such a step can be far too slow. A larger ligand breaks down only by the one or two routes that a rough search with the learned potential PET-MAD found easiest, and takes H in one order. That choice matters: for one Ru precursor, adding other cycles' carbon fragments cut the growth 7 to 600 times, and the precursor's own deposition thousands of times.", "rates": "Harmonic transition-state theory, on the adsorbates' own modes less a saddle's lowest, with those under 50 cm⁻¹ raised to that, and ideal gases with their full entropy. There's no tunnelling, and equivalent paths count once. Diffusion and a molecule's landing in its adsorbed state are assumed to have no barrier. An atom joins or leaves a solid, with no barrier, as a bare adatom. On a flat face a lone one usually lies well above the solid, so the last ligand may leave more easily at a real step or island. A metal atom can also do so with one of the face's O, as at a kink, and in a further run with one halogen. Either can give etching, which may or may not be real. Where DFT's layers of a compound film's own elements, or of Al or Zn, gather into islands, atoms also pass straight between those and the solids, which can speed etching as well as growth, though a step's values are a lone adatom's. Other atoms first have to leave theirs.", "simulation": "Our own mean-field rate equations, with 15 sites a nm² and nothing fitted to measurements, ran from the clean face for up to 100 cycles. Residues can go on building up for thousands, so even a growth that isn't marked as still changing may later fall, or stop. By-products never return, one with a metal, Si or B but no C or H leaves no faster than its vapour pressure in that functional allows (where it isn't also a reactant, and the calculated solids and 100 Pa of O2 can make it up; RPBE's is often many powers of ten above the others', and can give false etching), and the face keeps its structure. In a cycle, residues stay on top and block the face, and a solid that their chemical potentials favour is only noted. The precursor was also run by itself, on the steps that all its cycles on this face share, and once more with its metal's carbides, nitrides, oxides and phosphides free to grow and one atomic layer of the film within reach. Any carbon of its own can also become graphite, with no barrier, in a third such run, and in no other. In those three its own O, and its N except on a nitride, are crowded as its other fragments are. No other solid has a surface of its own, so the model can miss the growth of an oxide that ends a real window. The cycles ended sooner only where they repeated exactly, or were very slow to integrate. Any others are marked as still changing if their deposit varied by over 5% plus 0.005 atoms a nm² in the last 30, unless they swing. A swing's mean can depend on the time steps. Bare foreign adatoms that are under 1e-20 a site name no solid, unless the face also holds islands of them, or bare carbon chains.", "crowding": "A fragment's binding weakens as in DFT's layers of it, or of one with the same two or more atoms other than H, and steeply beyond the densest, which a small cell can make too sharp for a large ligand. Any other, and NH3, is raised by the layer's spreading pressure times its van der Waals footprint, and if it's volatile by at most its binding. Any attraction in DFT's layers is left out, unless single atoms gather into islands. A gas with a calculated vapour pressure counts as volatile above 1e-4 Pa, a sharp switch that can itself start or stop the growth. Only this cycle's own layers lend their curves, so another cycle on this face may crowd the same fragment differently. A molecule that may lie on top of the layer takes almost no room, so one that evaporates slowly can pile up past a layer. A metal complex's saddle is raised as its reactants are, and any other by the mean of its two sides. There are no hydrogen bonds between unlike species, so NH3 and H2O are hindered too much. In 5678 of our rev-vdW-DF2 calculations of a fragment or a saddle in a layer of another, made after this rule was chosen, the mean rise was 0.52 eV, and 0.80 eV by this rule, whose mean error was 0.50 eV (77% of the rises' mean size). 40% of those layers were of O, CO, Cl or F, and 75% on pure metals. A full layer can jam, since a step's products need their whole size in it, which can give a false lack of growth. Growth can be very sensitive to those sizes: making one residue 7% smaller cut one cycle's a hundredfold, and giving fragments that differ only in H their own sizes, in place of one, moved some onsets by over 200 K, in several functionals alike. The model also assumes that H crowds only H, that bare metal atoms crowd only each other, that a co-reactant's own O, N, halogen, Si, B, Al or Zn species crowd only each other (but for O beside a halide or oxide precursor), and that all the rest crowd each other. In DFT's layers those groups do crowd each other. The assumption stands in for a real layer's defects and for reactions on top of it, so the groups' amounts can add up to more than a real face holds. One further run has a single group. Where a layer was calculated in two cells, and its lone fragment binds more strongly in the wider one than in the narrower, that gain is left out, as is any smaller repulsion."}, "checks_against_measurements": ["This model missed our pass mark against published processes (70% of each outcome right, and temperatures within 50 K, better than guessing their median and 75% in order). So did an earlier version, whose cases guided its changes. It ran at its own doses, on flat faces, and is fitted to no case, but wasn't built blind to any. Growth counted, self-limited or not, at any temperature that the paper tried, unless one foreign solid stayed favoured. The figures are rev-vdW-DF2's. Its new cases are too few for a pass. Of 6 processes that grew the metal, it grew it in 3, but all of those are just old cases with one more dose. In 6 that grew an oxide or a nitride, it grew no metal, but nothing else either. For 7 precursors, its temperatures of decomposition were a mean 219 K from the published ones (42% of the absolute temperature; +162 K with its sign), or 120 K (23%; +40 K) if their carbon can become graphite, against 85 K for guessing their median. Many of the published ones are only upper bounds, and one is disputed. On the old cases, which are no test of the changes, it grew the metal in 19 of the 24 that did (RPBE in 4, and rev-vdW-DF2 in 2 if every adsorbate crowds every other), and wrongly in 3 of the 11 that didn't. It was off by 78 K (16%; +58 K) in 18 lowest reported temperatures of growth, against 47 K for guessing, and by 267 K (50%; +255 K) in 8 of decomposition, or 126 K (24%; +37 K) with graphite, against 86 K. Temperatures outside 50 to 650 °C count as those ends, and without graphite 9 of the 15 precursors didn't decompose below 650 °C. Most of the processes that grew the metal burn the ligands of Ru, Rh or Ir, and none confirms the model's growth from a chloride, or of a silicide or an aluminide.", "The model also missed our pass mark on published processes for Co, Cu, Ni, Pt, W and four nitrides, with no silicide or aluminide among them. They were listed beforehand, but the model was then changed after runs on closely related cycles, and a few weren't calculated. In rev-vdW-DF2 it grew the metal in 13 of 15 that did (7 if every adsorbate crowds every other, and 4 in RPBE), though two of those were only a Cu precursor's own decomposition. The count stayed at 13 until more of nitrogen's steps were added, which made it 14, but that came after these results had been seen, so the gain is no test. It grew the metal in just 2 of 12 more that had been set aside as poorer tests. It grew a conducting nitride in 2 of 10 that did, and only from 450 °C. Of 28 that gave an oxide, another nitride or nothing, it wrongly grew the conductor in 11 (4 with that crowding), and nothing in 14. With O₂ or O₃ as the only co-reactant, all 12 processes of Co, Cu, Ni and W really gave oxides, but it gave the metal in 7. It was off by a mean 122 K (23% of the absolute temperature; +89 K with its sign) in 11 lowest reported temperatures of growth, most of all on the nitrides, against 79 K for guessing their median. In 11 temperatures of decomposition, many only bounds and none on Cu or Ni, it was off by 264 K (51%; +264 K), or 135 K (26%; +84 K) with graphite, against 66 K. Those figures count as 650 °C the 2 that didn't grow below that, and the 7 that didn't decompose (1 with graphite).", "Against the tabulated enthalpies of 26 whole reactions of 12 precursors (halides, carbonyls and RuO₄), for each molecule of precursor, the mean absolute error was 1.57 eV (47% of the mean size) in rev-vdW-DF2, 1.59 (47%) in r²SCAN+rVV10, 1.94 (57%) in optB88-vdW and 1.76 (52%) in RPBE. Every one was too far uphill in every method, so the methods' spread doesn't show this error. VASP repeated three of them in all but RPBE, and was a further 0.05 to 0.36 eV uphill (2% to 13% of the error). In rev-vdW-DF2, 93 differences between them of over 0.3 eV (5.1 on average) were 15% off, and 95% had the right sign. So rev-vdW-DF2 missed our pass mark (0.5 eV and 15%). For 3 that burn two precursors' ligands, the mean absolute error was 5.53 eV (8.9% of the mean size) in rev-vdW-DF2, 4.46 (7.1%) in r²SCAN+rVV10, 5.67 (9.1%) in optB88-vdW and 4.88 (7.8%) in RPBE. So rev-vdW-DF2 missed our pass mark (the same).", "Against 15 barriers of small molecules on Ru, Rh, Ir and NiAl, derived from measurements (three are those of functionals that match molecular beams, one of them RPBE), the mean absolute error was 0.41 eV (46% of the mean size) in rev-vdW-DF2, 0.50 (55%) in r²SCAN+rVV10, 0.35 (39%) in optB88-vdW and 0.16 (18%) in RPBE. On average rev-vdW-DF2 put the 7 from the gas 0.56 eV (77%) too low, the 5 splittings on the surface 0.29 eV (31%) too low and the 3 recombinations 0.28 eV (22%) too high. In rev-vdW-DF2, 29 differences between them of over 0.2 eV (0.87 on average) were 58% off, and 86% had the right sign. So rev-vdW-DF2 missed our pass mark (0.2 eV and 25%, with differences under 50% off and 85% right in sign). RPBE met it. Trends between faces are barely tested. No measured case had a halogen, a precursor or a large ligand, or was on Mo or a silicide.", "Against 9 binding energies of H, O and small molecules on Ru, Rh and Ir, derived from measurements, the mean absolute error was 0.33 eV (29% of the mean size) in rev-vdW-DF2, 0.49 (43%) in r²SCAN+rVV10, 0.33 (29%) in optB88-vdW and 0.29 (25%) in RPBE. In rev-vdW-DF2, all of them were too strong. RPBE's error is mostly that of NH₃ and two alkanes, which it binds too weakly or not at all. In rev-vdW-DF2, 7 differences between them of over 0.2 eV (0.61 on average) were 25% off, and 100% had the right sign. So rev-vdW-DF2 missed our pass mark (0.2 eV and 25%, with differences under 50% off and 85% right in sign). Trends between faces are barely tested. No measured case had a halogen, a precursor or a large ligand, or was on Mo or a compound."], "this_network": {"fragments": 88, "steps": {"with a saddle": 132, "with no saddle on their lowest proposed path": 4, "with an estimated top": 6, "left out for want of a value": 1}, "layers": 17, "left_out": ["CH3NH2* → CH3* + NH2*"]}, "how_steps_are_given": "Each functional's list is the reaction energy and the barrier (electronic, in eV), and log10 of the rate constant per second at 200, 300 and 400 °C. All are for the bare face, and count from reactants that lie apart, so crowding changes them. A rate is the constant times each reactant's coverage, and a landing's is for one site at its dose's pressure. The bonds and the prefactor are rev-vdW-DF2's, and the prefactor goes with the electronic barrier at 300 °C. The lists of fastest steps rank only scissions, chosen transfers and desorption, and not additions or most other reverse steps, which may be faster.", "cycle": {"simulation": "rev-vdW-DF2's at 400 °C", "outcome": "no growth of Co, with solid C favoured", "route": "A closed route for one unit of film, which doesn't run at any useful rate. It's pieced together from the commonest steps in any of that simulation's cycles, with a preference for taking up a co-reactant and for ordinary by-products.", "net": {"reaction": "Co(acac)3(g) + 3/4 (CH3)2NNH2(g) → Co(s) + 21/8 Hacac(g) + 9/8 CH3NCH2(g) + 3/8 HCN(g) + 3/4 CO(g)", "electronic energy, and free energy at 200, 300 and 400 °C with each gas at 1 bar, in eV": {"rev-vdW-DF2": [2.16, -0.86, -1.42, -1.98], "r²SCAN+rVV10": [2.89, -0.14, -0.7, -1.25], "optB88-vdW": [2.43, -0.59, -1.15, -1.7], "RPBE": [0.94, -2.08, -2.64, -3.19]}, "agreement": "The functionals agree on the sign at 300 °C, where they differ by up to 1.94 eV, or 131% of its mean size.", "by_other_methods": {"about": "Enthalpy at 298 K, partly from measurement. The gases and the solid's free atoms are in each method, in Gaussians, with rev-vdW-DF2's vibrations. The atoms condense by their elements' measured enthalpies of sublimation (CRC Handbook, 2000), and a compound forms from its elements in rev-vdW-DF2. It has no spin–orbit coupling, whose lowering of a heavy atom would put deposition further downhill. No rate or simulation uses it. Against the tabulated enthalpies of 12 reductions of gaseous halides and oxides by H₂, the mean absolute error was 0.46 eV (20% of the mean size) in ωB97M-V, 0.55 (23%) in ωB97M(2) and 0.35 (15%) in CCSD(T). So ωB97M-V missed our pass mark (0.5 eV and 15%). On the 26 reactions by which the slabs' methods were checked, the mean absolute error was 0.72 eV (21% of the mean size) in ωB97M-V, 0.85 (25%) in ωB97M(2) and 0.32 (9.4%) in CCSD(T). On the 3 that burn ligands, the mean absolute error was 1.68 eV (2.7% of the mean size) in ωB97M-V, 1.68 (2.7%) in ωB97M(2) and 0.32 (2.1%) in CCSD(T) (on the 1 that gave a value). No scored case had Rh or Ir. The double hybrid ωB97M(2) can break down on Ni and Co complexes: it gives 4.0 eV for Ni(CO)4 → Ni + 4 CO, over twice CCSD(T)'s 1.9. No scored case had Co.", "enthalpy_at_25_°C_eV": {"ωB97M-V": 1.25, "ωB97M(2)": 2.18}}}, "doses": [{"dose": "Co(acac)3", "sum": "Co(acac)3(g) → Co(s) + 21/8 Hacac(g) + 3/4 CO(g) + 9/8 C*", "steps": [{"step": "Co(acac)3(g) → Co(acac)3*", "rev-vdW-DF2": [-2.61, 0.0, 3.6, 3.6, 3.6], "r²SCAN+rVV10": [-3.41, 0.0, 3.6, 3.6, 3.6], "optB88-vdW": [-2.55, 0.0, 3.6, 3.6, 3.6], "RPBE": [1.96, 1.96, -24.6, -21.2, -18.7]}, {"step": "Co(acac)3* → Co(acac)2* + acac*", "note": "Its lowest proposed path only rose, with no saddle, so the barrier is a lower bound for that path.", "rev-vdW-DF2": [-0.54, 0.28, 9.9, 10.4, 10.7], "r²SCAN+rVV10": [-0.17, 0.4, 8.6, 9.3, 9.8], "optB88-vdW": [-0.4, 0.27, 10.0, 10.5, 10.8], "RPBE": [-0.06, 0.15, 11.2, 11.5, 11.7], "log10_prefactor": 12.8}, {"step": "Co(acac)2* → Co(CH3C(O)CHC(CH2)O)(acac)* + H*", "rev-vdW-DF2": [-0.37, 0.32, 10.5, 10.9, 11.2], "r²SCAN+rVV10": [-0.37, 0.38, 9.9, 10.4, 10.7], "optB88-vdW": [-0.29, 0.43, 9.4, 10.0, 10.4], "RPBE": [-0.11, 0.6, 7.6, 8.5, 9.1], "bonds_at_the_saddle": "C–H 1.46 Å", "log10_prefactor": 13.7}, {"step": "Co(CH3C(O)CHC(CH2)O)(acac)* → Co(acac)* + CH3C(O)CHC(CH2)O*", "note": "Its lowest proposed path only rose, with no saddle, so the barrier is a lower bound for that path.", "rev-vdW-DF2": [0.42, 0.75, 6.0, 7.2, 8.1], "r²SCAN+rVV10": [0.27, 0.29, 10.9, 11.3, 11.6], "optB88-vdW": [0.57, 0.84, 5.0, 6.5, 7.5], "RPBE": [0.26, 0.73, 6.1, 7.4, 8.2], "log10_prefactor": 13.8}, {"step": "Co(acac)* → Co* + acac*", "rev-vdW-DF2": [0.09, 0.54, 6.2, 7.2, 8.0], "r²SCAN+rVV10": [-0.03, 0.57, 5.8, 6.9, 7.7], "optB88-vdW": [0.08, 0.52, 6.4, 7.4, 8.1], "RPBE": [0.09, 0.63, 5.3, 6.5, 7.3], "bonds_at_the_saddle": "Co–O 2.71 Å", "log10_prefactor": 12.0}, {"step": "CH3C(O)CHC(CH2)O* → CH2C(O)CHC(CH2)O* + H*", "times": "3/8", "rev-vdW-DF2": [-0.13, 0.78, 6.0, 7.2, 8.1], "r²SCAN+rVV10": [-0.29, 0.96, 4.1, 5.7, 6.8], "optB88-vdW": [-0.01, 0.84, 5.4, 6.7, 7.7], "RPBE": [0.14, 0.9, 4.7, 6.2, 7.2], "bonds_at_the_saddle": "C–H 1.51 Å", "log10_prefactor": 14.1}, {"step": "CH2C(O)CHC(CH2)O* → CH2C(O)CHC(CH)O* + H*", "times": "3/8", "rev-vdW-DF2": [0.21, 0.79, 6.2, 7.5, 8.4], "r²SCAN+rVV10": [0.13, 0.98, 4.2, 5.8, 7.0], "optB88-vdW": [0.27, 0.86, 5.5, 6.9, 7.8], "RPBE": [0.32, 0.91, 4.9, 6.4, 7.5], "bonds_at_the_saddle": "C–H 1.76 Å", "log10_prefactor": 14.5}, {"step": "CH2C(O)CHC(CH)O* → CH2C(O)CHC(C)O* + H*", "times": "3/8", "rev-vdW-DF2": [0.07, 0.61, 7.7, 8.7, 9.4], "r²SCAN+rVV10": [0.25, 0.79, 5.8, 7.1, 8.0], "optB88-vdW": [0.12, 0.66, 7.1, 8.2, 9.0], "RPBE": [0.15, 0.7, 6.7, 7.8, 8.7], "bonds_at_the_saddle": "C–H 1.65 Å", "log10_prefactor": 14.0}, {"step": "CH2C(O)CHC(C)O* → CC(O)CHCO* + CH2*", "times": "3/8", "rev-vdW-DF2": [0.73, 0.98, 3.9, 5.6, 6.8], "r²SCAN+rVV10": [1.36, 1.36, -0.2, 2.2, 3.9], "optB88-vdW": [0.77, 1.02, 3.5, 5.2, 6.5], "RPBE": [0.57, 1.0, 3.7, 5.4, 6.6], "bonds_at_the_saddle": "C–C 2.04 Å", "log10_prefactor": 14.2}, {"step": "CC(O)CHCO* → OCCHCO* + C*", "times": "3/8", "rev-vdW-DF2": [-0.1, 0.62, 6.8, 7.9, 8.6], "r²SCAN+rVV10": [0.21, 0.81, 4.8, 6.2, 7.2], "optB88-vdW": [-0.12, 0.62, 6.8, 7.9, 8.6], "RPBE": [0.04, 0.74, 5.5, 6.8, 7.7], "bonds_at_the_saddle": "C–C 1.92 Å", "log10_prefactor": 13.3}, {"step": "OCCHCO* → CHCO* + CO*", "times": "3/8", "rev-vdW-DF2": [-0.78, 0.45, 9.2, 10.0, 10.6], "r²SCAN+rVV10": [-0.72, 0.51, 8.6, 9.5, 10.1], "optB88-vdW": [-0.73, 0.47, 8.9, 9.8, 10.4], "RPBE": [-0.91, 0.27, 11.1, 11.5, 11.9], "bonds_at_the_saddle": "C–C 1.73 Å", "log10_prefactor": 13.9}, {"step": "CHCO* → CO* + CH*", "times": "3/8", "rev-vdW-DF2": [-0.47, 0.44, 8.9, 9.7, 10.2], "r²SCAN+rVV10": [-0.01, 0.66, 6.5, 7.7, 8.5], "optB88-vdW": [-0.53, 0.42, 9.1, 9.8, 10.3], "RPBE": [-0.51, 0.37, 9.6, 10.3, 10.7], "bonds_at_the_saddle": "C–C 1.76 Å", "log10_prefactor": 13.5}, {"step": "CO* → CO(g)", "times": "3/4", "rev-vdW-DF2": [1.79, 1.79, -2.8, 0.4, 2.6], "r²SCAN+rVV10": [1.69, 1.69, -1.8, 1.2, 3.3], "optB88-vdW": [1.71, 1.71, -2.0, 1.0, 3.2], "RPBE": [1.22, 1.22, 3.2, 5.3, 6.8], "log10_prefactor": 16.1}, {"step": "CH2* → CH* + H*", "times": "3/8", "rev-vdW-DF2": [-0.38, 0.19, 11.6, 11.9, 12.1], "r²SCAN+rVV10": [-0.24, 0.37, 9.7, 10.3, 10.7], "optB88-vdW": [-0.37, 0.22, 11.3, 11.6, 11.8], "RPBE": [-0.31, 0.25, 11.0, 11.4, 11.6], "bonds_at_the_saddle": "C–H 1.58 Å", "log10_prefactor": 13.5}, {"step": "CH* → C* + H*", "times": "3/4", "rev-vdW-DF2": [0.28, 1.03, 3.3, 5.1, 6.3], "r²SCAN+rVV10": [0.4, 1.22, 1.3, 3.4, 4.9], "optB88-vdW": [0.33, 1.09, 2.7, 4.5, 5.9], "RPBE": [0.44, 1.2, 1.6, 3.6, 5.1], "bonds_at_the_saddle": "C–H 1.66 Å", "log10_prefactor": 14.2}, {"step": "CH3C(O)CHC(CH2)O* + H* → acac*", "times": "5/8", "rev-vdW-DF2": [0.12, 0.96, 3.3, 5.2, 6.5], "r²SCAN+rVV10": [0.06, 0.99, 3.1, 5.0, 6.3], "optB88-vdW": [0.0, 0.94, 3.6, 5.4, 6.7], "RPBE": [-0.15, 0.87, 4.3, 6.0, 7.2], "bonds_at_the_saddle": "C–H 1.54 Å", "log10_prefactor": 13.7}, {"step": "acac* + H* → Hacac*", "times": "21/8", "rev-vdW-DF2": [0.69, 1.42, -0.6, 2.0, 3.8], "r²SCAN+rVV10": [0.98, 1.78, -4.5, -1.2, 1.1], "optB88-vdW": [0.68, 1.42, -0.6, 2.0, 3.8], "RPBE": [0.6, 1.35, 0.1, 2.6, 4.3], "bonds_at_the_saddle": "O–H 1.31 Å", "log10_prefactor": 14.5}, {"step": "Hacac* → Hacac(g)", "times": "21/8", "rev-vdW-DF2": [1.14, 1.14, 7.3, 9.3, 10.7], "r²SCAN+rVV10": [1.33, 1.33, 5.3, 7.6, 9.3], "optB88-vdW": [1.13, 1.13, 7.4, 9.4, 10.8], "RPBE": [-0.82, 0.0, 13.0, 13.1, 13.1], "log10_prefactor": 19.3}, {"step": "Co* → Co(s)", "reaction_energy_eV": {"rev-vdW-DF2": -1.03, "r²SCAN+rVV10": -0.95, "optB88-vdW": -0.98, "RPBE": -0.94}}]}, {"dose": "(CH3)2NNH2", "sum": "3/4 (CH3)2NNH2(g) + 9/8 C* → 9/8 CH3NCH2(g) + 3/8 HCN(g)", "steps": [{"step": "(CH3)2NNH2(g) → (CH3)2NNH2*", "times": "3/4", "rev-vdW-DF2": [-1.32, 0.0, 5.0, 5.0, 4.9], "r²SCAN+rVV10": [-1.51, 0.0, 5.0, 5.0, 4.9], "optB88-vdW": [-1.35, 0.0, 5.0, 5.0, 4.9], "RPBE": [-0.09, 0.0, 0.5, 0.5, 0.6]}, {"step": "(CH3)2NNH2* → CH3N(CH2)NH2* + H*", "times": "3/4", "rev-vdW-DF2": [-0.16, 0.79, 5.8, 7.0, 7.9], "r²SCAN+rVV10": [-0.15, 0.89, 4.7, 6.1, 7.1], "optB88-vdW": [-0.04, 0.89, 4.7, 6.1, 7.1], "RPBE": [0.13, 1.0, 3.5, 5.2, 6.3], "bonds_at_the_saddle": "C–H 1.50 Å", "log10_prefactor": 13.9}, {"step": "CH3N(CH2)NH2* → CH3N(CH)NH2* + H*", "times": "3/4", "rev-vdW-DF2": [-0.12, 0.51, 9.1, 9.9, 10.4], "r²SCAN+rVV10": [-0.09, 0.59, 8.3, 9.2, 9.8], "optB88-vdW": [-0.04, 0.6, 8.2, 9.1, 9.7], "RPBE": [-0.02, 0.61, 8.1, 9.0, 9.7], "bonds_at_the_saddle": "C–H 1.63 Å", "log10_prefactor": 14.3}, {"step": "CH3N(CH)NH2* → CH3NCH* + NH2*", "times": "3/4", "rev-vdW-DF2": [-1.55, 0.43, 9.4, 10.1, 10.6], "r²SCAN+rVV10": [-1.66, 0.62, 7.4, 8.4, 9.2], "optB88-vdW": [-1.62, 0.34, 10.3, 10.8, 11.2], "RPBE": [-1.59, 0.4, 9.7, 10.4, 10.9], "bonds_at_the_saddle": "N–N 1.87 Å", "log10_prefactor": 13.9}, {"step": "NH2* → NH* + H*", "times": "3/4", "rev-vdW-DF2": [-0.47, 0.68, 7.5, 8.5, 9.1], "r²SCAN+rVV10": [-0.31, 0.76, 6.7, 7.8, 8.5], "optB88-vdW": [-0.42, 0.76, 6.6, 7.7, 8.5], "RPBE": [-0.29, 0.81, 6.1, 7.3, 8.1], "bonds_at_the_saddle": "N–H 1.35 Å", "log10_prefactor": 14.4}, {"step": "NH* → H* + N*", "times": "3/4", "rev-vdW-DF2": [0.06, 1.19, 2.1, 4.1, 5.5], "r²SCAN+rVV10": [0.38, 1.5, -1.3, 1.3, 3.1], "optB88-vdW": [0.1, 1.23, 1.6, 3.6, 5.1], "RPBE": [0.2, 1.3, 0.8, 3.0, 4.6], "bonds_at_the_saddle": "N–H 1.49 Å", "log10_prefactor": 14.5}, {"step": "C* + H* → CH*", "times": "3/8", "rev-vdW-DF2": [-0.28, 0.75, 5.6, 7.0, 8.0], "r²SCAN+rVV10": [-0.4, 0.82, 4.9, 6.4, 7.5], "optB88-vdW": [-0.33, 0.76, 5.5, 7.0, 8.0], "RPBE": [-0.44, 0.75, 5.6, 7.0, 8.0], "bonds_at_the_saddle": "C–H 1.66 Å", "log10_prefactor": 13.7}, {"step": "C* + N* → CN*", "times": "3/4", "rev-vdW-DF2": [-0.22, 1.63, -3.7, -0.7, 1.4], "r²SCAN+rVV10": [-1.23, 1.17, 1.2, 3.4, 4.9], "optB88-vdW": [-0.25, 1.64, -3.8, -0.8, 1.4], "RPBE": [-0.56, 1.47, -2.0, 0.7, 2.6], "bonds_at_the_saddle": "C–N 1.82 Å", "log10_prefactor": 13.6}, {"step": "CN* + H* → HCN*", "times": "3/4", "rev-vdW-DF2": [-0.03, 0.89, 4.2, 5.9, 7.0], "r²SCAN+rVV10": [0.04, 1.07, 2.4, 4.3, 5.7], "optB88-vdW": [-0.03, 0.91, 4.0, 5.7, 6.9], "RPBE": [-0.04, 0.91, 4.0, 5.7, 6.9], "bonds_at_the_saddle": "C–H 1.60 Å", "log10_prefactor": 13.7}, {"step": "HCN* + H* → CH2N*", "times": "3/8", "rev-vdW-DF2": [0.21, 1.03, 2.3, 4.3, 5.6], "r²SCAN+rVV10": [0.38, 1.25, -0.1, 2.3, 3.9], "optB88-vdW": [0.11, 1.01, 2.5, 4.4, 5.7], "RPBE": [0.08, 1.01, 2.5, 4.4, 5.7], "bonds_at_the_saddle": "C–H 1.55 Å", "log10_prefactor": 13.3}, {"step": "CH2N* + H* → CH3N*", "times": "3/8", "rev-vdW-DF2": [-0.08, 0.63, 6.3, 7.5, 8.3], "r²SCAN+rVV10": [0.07, 0.7, 5.6, 6.9, 7.8], "optB88-vdW": [-0.14, 0.65, 6.0, 7.3, 8.2], "RPBE": [-0.23, 0.63, 6.3, 7.5, 8.3], "bonds_at_the_saddle": "C–H 1.50 Å", "log10_prefactor": 13.0}, {"step": "CH3N* + CH* → CH3NCH*", "times": "3/8", "rev-vdW-DF2": [0.42, 1.32, -1.0, 1.4, 3.2], "r²SCAN+rVV10": [0.02, 1.08, 1.5, 3.5, 4.9], "optB88-vdW": [0.42, 1.35, -1.3, 1.2, 2.9], "RPBE": [0.27, 1.3, -0.9, 1.6, 3.3], "bonds_at_the_saddle": "C–N 1.93 Å", "log10_prefactor": 13.0}, {"step": "CH3NCH* + H* → CH3NCH2*", "times": "9/8", "rev-vdW-DF2": [0.39, 0.57, 6.9, 8.0, 8.8], "r²SCAN+rVV10": [0.3, 0.55, 7.1, 8.1, 8.9], "optB88-vdW": [0.38, 0.58, 6.7, 7.9, 8.6], "RPBE": [0.37, 0.58, 6.8, 7.9, 8.7], "bonds_at_the_saddle": "C–H 1.52 Å", "log10_prefactor": 13.0}, {"step": "CH3NCH2* → CH3NCH2(g)", "times": "9/8", "rev-vdW-DF2": [1.5, 1.5, 2.2, 4.9, 6.8], "r²SCAN+rVV10": [1.68, 1.68, 0.2, 3.3, 5.4], "optB88-vdW": [1.4, 1.4, 3.3, 5.8, 7.5], "RPBE": [0.33, 0.33, 13.0, 13.1, 13.1], "log10_prefactor": 18.0}, {"step": "HCN* → HCN(g)", "times": "3/8", "rev-vdW-DF2": [1.91, 1.91, -3.1, 0.4, 2.8], "r²SCAN+rVV10": [2.08, 2.08, -4.9, -1.1, 1.5], "optB88-vdW": [1.76, 1.76, -1.4, 1.7, 3.9], "RPBE": [1.01, 1.01, 6.5, 8.3, 9.5], "log10_prefactor": 17.2}]}]}, "competing_reactions": {"fastest_steps_of_each_reactant_and_ligand": {"Co(acac)3*": [{"step": "Co(acac)3* → Co(CH3C(O)CHC(CH2)O)(acac)2* + H*, with no saddle by assumption", "note": "Many starts of Co(acac)3* fell apart as they relaxed on the learned potential PET-MAD, so the simulation lets it split and rejoin with no saddle, beside any path that has one. DFT didn't test that.", "reaction_energy_eV": {"rev-vdW-DF2": -0.24, "r²SCAN+rVV10": -0.44, "optB88-vdW": -0.18, "RPBE": -0.1}}, {"step": "Co(acac)3* → Co(acac)2* + acac*", "values": "as above"}, {"step": "Co(acac)3* → Co(CH3C(O)CHC(CH2)O)(acac)2* + H*", "rev-vdW-DF2": [-0.24, 0.61, 7.1, 8.0, 8.7], "r²SCAN+rVV10": [-0.44, 0.97, 3.2, 4.8, 6.0], "optB88-vdW": [-0.18, 0.68, 6.4, 7.5, 8.2], "RPBE": [-0.1, 0.85, 4.5, 5.9, 6.9], "bonds_at_the_saddle": "C–H 1.46 Å", "log10_prefactor": 13.4}, {"step": "Co(acac)3* → Co(acac)3(g)", "rev-vdW-DF2": [2.61, 2.61, -7.3, -2.3, 1.2], "r²SCAN+rVV10": [3.41, 3.41, -15.9, -9.4, -4.8], "optB88-vdW": [2.55, 2.55, -6.7, -1.8, 1.6], "RPBE": [-1.96, 0.0, 13.0, 13.1, 13.1], "log10_prefactor": 20.6}], "(CH3)2NNH2*": [{"step": "(CH3)2NNH2* → CH3N(CH2)NH2* + H*", "values": "as above"}, {"step": "(CH3)2NNH2* → (CH3)2NNH2(g)", "rev-vdW-DF2": [1.32, 1.32, 4.5, 6.8, 8.3], "r²SCAN+rVV10": [1.51, 1.51, 2.5, 5.1, 6.9], "optB88-vdW": [1.35, 1.35, 4.2, 6.5, 8.1], "RPBE": [0.09, 0.09, 13.0, 13.1, 13.1], "log10_prefactor": 18.3}], "acac*": [{"step": "acac* → CH3C(O)CHC(CH2)O* + H*", "rev-vdW-DF2": [-0.12, 0.85, 5.8, 7.1, 8.1], "r²SCAN+rVV10": [-0.06, 0.93, 4.9, 6.4, 7.5], "optB88-vdW": [0.0, 0.94, 4.8, 6.3, 7.4], "RPBE": [0.15, 1.02, 3.9, 5.6, 6.8], "bonds_at_the_saddle": "C–H 1.54 Å", "log10_prefactor": 14.6}]}, "the_precursor_alone": {"about": "One dose and purge of the precursor on the clean face at 400 °C, in rev-vdW-DF2's simulation.", "gases_given_off_less_taken_up_per_nm2": {"H2(g)": 14, "CO(g)": 7.7, "Co(acac)3(g)": -1.3, "CO2(g)": 0.089}, "left_on_each_nm2": {"C*": 12, "C2*": 0.11}, "one_of_its_routes": "Co(acac)3(g) → Co(s) + 6 CO(g) + 21/2 H2(g) + 9 C*", "steps": [{"step": "Co(acac)3(g) → Co(acac)3*", "values": "as above"}, {"step": "Co(acac)3* → Co(acac)2* + acac*", "values": "as above"}, {"step": "Co(acac)2* → Co(CH3C(O)CHC(CH2)O)(acac)* + H*", "values": "as above"}, {"step": "Co(CH3C(O)CHC(CH2)O)(acac)* → Co(acac)* + CH3C(O)CHC(CH2)O*", "values": "as above"}, {"step": "Co(acac)* → Co(CH3C(O)CHC(CH2)O)* + H*", "rev-vdW-DF2": [-0.4, 0.44, 9.1, 9.8, 10.3], "r²SCAN+rVV10": [-0.47, 0.38, 9.8, 10.4, 10.8], "optB88-vdW": [-0.26, 0.45, 9.0, 9.7, 10.2], "RPBE": [-0.11, 0.32, 10.4, 10.9, 11.2], "bonds_at_the_saddle": "C–H 1.44 Å", "log10_prefactor": 13.7}, {"step": "Co(CH3C(O)CHC(CH2)O)* → Co* + CH3C(O)CHC(CH2)O*", "rev-vdW-DF2": [0.38, 0.68, 4.9, 6.2, 7.1], "r²SCAN+rVV10": [0.38, 0.38, 8.3, 9.0, 9.5], "optB88-vdW": [0.34, 0.62, 5.5, 6.7, 7.5], "RPBE": [0.35, 0.68, 4.8, 6.1, 7.0], "bonds_at_the_saddle": "Co–O 2.65 Å", "log10_prefactor": 12.1}, {"step": "acac* → CH3C(O)CHC(CH2)O* + H*", "values": "as above"}, {"step": "CH3C(O)CHC(CH2)O* → CH2C(O)CHC(CH2)O* + H*", "times": "3", "values": "as above"}, {"step": "CH2C(O)CHC(CH2)O* → CH2C(O)CHC(CH)O* + H*", "times": "3", "values": "as above"}, {"step": "CH2C(O)CHC(CH)O* → CH2C(O)CHC(C)O* + H*", "times": "3", "values": "as above"}, {"step": "CH2C(O)CHC(C)O* → CC(O)CHCO* + CH2*", "times": "3", "values": "as above"}, {"step": "CC(O)CHCO* → OCCHCO* + C*", "times": "3", "values": "as above"}, {"step": "OCCHCO* → CHCO* + CO*", "times": "3", "values": "as above"}, {"step": "CHCO* → CO* + CH*", "times": "3", "values": "as above"}, {"step": "CO* → CO(g)", "times": "6", "values": "as above"}, {"step": "CH2* → CH* + H*", "times": "3", "values": "as above"}, {"step": "CH* → C* + H*", "times": "6", "values": "as above"}, {"step": "2 H* → H2*, with no saddle by assumption", "times": "21/2", "note": "Many starts of H2* fell apart as they relaxed on the learned potential PET-MAD, so the simulation lets it split and rejoin with no saddle, beside any path that has one. DFT didn't test that.", "reaction_energy_eV": {"rev-vdW-DF2": 0.81, "r²SCAN+rVV10": 0.94, "optB88-vdW": 0.78, "RPBE": 0.78}}, {"step": "H2* → H2(g)", "times": "21/2", "rev-vdW-DF2": [0.29, 0.29, 11.6, 12.0, 12.3], "r²SCAN+rVV10": [0.34, 0.34, 11.0, 11.6, 11.9], "optB88-vdW": [0.22, 0.22, 12.4, 12.7, 12.9], "RPBE": [0.02, 0.02, 13.0, 13.1, 13.1], "log10_prefactor": 14.6}, {"step": "Co* → Co(s)", "values": "as above"}]}, "by_thermodynamics": {"about": "Each reactant's most favourable overall reaction by itself or with the film, whatever its rate, among the calculated solids and this network's gases, by rev-vdW-DF2's free energy at 300 °C.", "Co(acac)3": {"reaction": "Co(acac)3(g) → Co(s) + 27/4 C(s) + 3 CO2(g) + 21/4 CH4(g)", "electronic energy, and free energy at 200, 300 and 400 °C with each gas at 1 bar, in eV": {"rev-vdW-DF2": [-3.37, -8.51, -9.47, -10.42], "r²SCAN+rVV10": [-2.88, -8.03, -8.99, -9.93], "optB88-vdW": [-3.19, -8.34, -9.3, -10.24], "RPBE": [-4.44, -9.58, -10.55, -11.49]}, "agreement": "The functionals agree on the sign at 300 °C, where they differ by up to 1.56 eV, or 16% of its mean size."}, "(CH3)2NNH2": {"reaction": "(CH3)2NNH2(g) → N2(g) + 2 CH4(g)", "electronic energy, and free energy at 200, 300 and 400 °C with each gas at 1 bar, in eV": {"rev-vdW-DF2": [-1.71, -3.26, -3.54, -3.81], "r²SCAN+rVV10": [-1.76, -3.32, -3.59, -3.87], "optB88-vdW": [-1.83, -3.38, -3.66, -3.94], "RPBE": [-2.3, -3.86, -4.13, -4.41]}, "agreement": "The functionals agree on the sign at 300 °C, where they differ by up to 0.59 eV, or 16% of its mean size."}}, "decomposition_in_the_gas": {"method": "Single points in Gaussian bases in our DFT code, on PBE0-D3(BJ) structures, for the single steps that a search with the learned potential OrbMol-v2 found likeliest. Saddles have transition-state theory's rates, and bonds that break without one a ceiling, from rejoining at every collision. The rates are for 10 Pa of the vapour in 100 Pa of N2, and are forward ones alone, so less is lost where the products rejoin. Surfaces, chains and routes of several steps aren't counted, and can be far faster. Against 5 measured rates of silanes' and aluminium alkyls' eliminations at high pressure, the rates were off by a mean factor of 18.1 in ωB97M-V, 19.8 in PBE0-D3(BJ) and 86.0 in r²SCAN-D4. As free-energy barriers, in ωB97M-V, 8 differences between them of over 0.2 eV (0.68 on average) were 29% off, and 100% had the right sign. So ωB97M-V missed our pass mark (tenfold, with differences under 50% off and 85% right in sign). No transition metal's rate was checked, nor the slowing at low pressure. These rates aren't in the simulation.", "Co(acac)3": {"fastest_at_400_°C": "Co(acac)3 → Co(acac)2 + acac", "doubts": ["Some of these results are doubtful; see the notes after them."], "log10 of a ceiling on the calculated channels' forward rate per second at 200, 300 and 400 °C": {"ωB97M-V": [3.7, 6.5, 6.8], "PBE0-D3(BJ)": [6.1, 6.8, 6.8], "r²SCAN-D4": [-4.1, 0.7, 4.1], "ωB97M(2)": [-4.9, 0.1, 3.5]}, "notes_on_the_results": {"doubts": ["The fastest channel, Co(acac)3 → Co(acac)2 + acac, needs a change of spin, so its real rate may be lower by many powers of ten."]}}, "(CH3)2NNH2": {"fastest_at_400_°C": "(CH3)2NNH2 → N(CH3)2 + NH2", "log10 of a ceiling on the calculated channels' forward rate per second at 200, 300 and 400 °C": {"ωB97M-V": [-9.6, -4.9, -1.7], "PBE0-D3(BJ)": [-8.5, -4.0, -1.1], "r²SCAN-D4": [-6.3, -2.5, 0.1], "ωB97M(2)": [-10.2, -5.3, -2.0], "CCSD(T)": [-9.4, -4.7, -1.6]}}}}, "simulated_growth": {"about": "Simulated every 25 °C. Growth is the metal's atoms a nm² in the last cycle, and counts from 0.15. It's unlimited, as in chemical vapour deposition, if it's over 30 or if a dose of the precursor by itself still deposits over a quarter as much after 200 to 1,900 s of it, on the shared steps, which lack any traps or routes that this cycle's add. That deposit may then still be changing, by tenfold or more. What one reactant deposits otherwise is named at about that share, and etching is a net loss of the metal. Such rates assume an endless supply of gas. Self-limited growth needn't be saturated, since the cycle may clear the residues that stop a reactant by itself. A window is where growth is self-limited, the metal's share of the deposit is within 9 at.% of the film's, the precursor doesn't go on depositing with its residues, and no foreign solid is named. One is named only if it's favoured at the end of every dose (in unlimited growth, of the precursor's), among the elements and the incomplete set of compounds, nearly all binary, that were calculated. The face also has to hold over one atom a nm² of each of its foreign elements, even if only in whole ligands, so a solid may be favoured within a window too. Of several, the one that gains most for each of its atoms is named, though another may be more stable. Where the cycles swing, and no solid passes that test in all of them, one that passes it in over half of them is named. All four functionals put every checked deposition from a halide, a carbonyl or RuO4 too far uphill, by about half of its enthalpy's mean size, so a lack of growth, or etching, may be false even where they agree.", "doubt": "With no Hubbard U, rev-vdW-DF2 forms CoO from its elements with a static energy of -1.58 eV, 32% less in size than r²SCAN+rVV10's -2.33, so it may miss an oxide. As the precursor lands, a ligand already lets go of much of its hold on the metal, so its binding includes that, and its first barriers aren't those of the whole molecule. Whether a search finds such a form is partly chance, and can make similar precursors' binding differ by over 2 eV. The precursor's carbon has no sink in the model's main runs, so any that stays shuts the face, and limits the growth by assumption. A lack of deposition by the precursor alone, or a window's upper end, is therefore no sign that it's stable. In the other limit, if its carbon can also become graphite with no barrier, which may be too easy, the precursor alone first goes on depositing at 175 °C in rev-vdW-DF2. Only bare C atoms and chains become graphite, so any other fragments can jam the face, and delay that by over 100 K. Near or below the simulated amounts of C*, DFT's layers rebuild the face or react, so their saturation is unsure, and a real face may go on reacting.", "rev-vdW-DF2": {"outcomes": {"50 to 650 °C": "no growth of Co, with solid C favoured"}, "°C": [100, 150, 200, 250, 300, 350, 400], "Co in a cycle": [0, 0, 0, 0, 0, 0, 0], "Co from the precursor alone, with no sink for its carbon": [0, 0.0053, 0, 0, 0, 0, 0], "Co from the precursor alone, if its residues can form solids, and its carbon graphite, with no barrier": [0, 0.031, 1.4, 28, 280, 1900, 8900], "C left in broken ligands by its first dose": [12, 11, 11, 14, 13, 12, 12], "at_400_°C_where_the_cycles_give_no_growth": {"left_on_each_nm2": {"C*": 14, "N*": 0.96}}}, "r²SCAN+rVV10": {"outcomes": {"50 to 75 °C": "no growth of Co, with solid C favoured", "100 to 125 °C": "no growth of Co, with solid CoN (which is unstable to its elements at 300 °C, and so stands for an impure film) favoured", "150 to 650 °C": "no growth of Co, with solid C favoured"}, "°C": [100, 150, 200, 250, 300, 350, 400], "Co in a cycle": [0, 0, 0, 0, 0, 0, 0], "Co from the precursor alone, with no sink for its carbon": [0.014, 0.0075, 0, 0, 0, 0, 0], "Co from the precursor alone, if its residues can form solids, and its carbon graphite, with no barrier": [0.014, 0.025, 0.29, 2.1, 17, 21, 8.3], "where_the_layer_swings_from_cycle_to_cycle_so_that_the_last_ones'_mean_is_given": "300 and 400 to 450 °C", "C left in broken ligands by its first dose": [5.4, 10, 12, 12, 11, 10, 9.0], "at_400_°C_where_the_cycles_give_no_growth": {"left_on_each_nm2": {"C2*": 2.9, "CHCC*": 1.7, "C*": 1.0}}}, "optB88-vdW": {"outcomes": {"50 to 650 °C": "no growth of Co, with solid C favoured"}, "°C": [100, 150, 200, 250, 300, 350, 400], "Co in a cycle": [0, 0, 0, 0, 0, 0, 0], "Co from the precursor alone, with no sink for its carbon": [0, 0, 0, 0, 0, 0, 0], "Co from the precursor alone, if its residues can form solids, and its carbon graphite, with no barrier": [0.0068, 0.15, 5.7, 88, 420, 65, 2.2], "C left in broken ligands by its first dose": [11, 11, 12, 12, 11, 10, 12], "at_400_°C_where_the_cycles_give_no_growth": {"left_on_each_nm2": {"C*": 14, "N*": 1.3, "C2*": 0.14}, "most_limiting_step": "C* + N* → CN*, in the dose and purge of (CH3)2NNH2. Its barrier on the bare face is 1.64 eV. Made ten times faster both ways, it raises the growth a few cycles later from 7.3e-07 to 0.00022, the most of 3 tried that pile up no residue. Over the last 20 of 200 more cycles the mean growth is 0.0013 with that haste, and 1.9e-07 without."}}, "RPBE": {"outcomes": {"50 to 650 °C": "no growth of Co"}, "°C": [100, 150, 200, 250, 300, 350, 400], "Co in a cycle": [0, 0, 0, 0, 0, 0, 0], "Co from the precursor alone, with no sink for its carbon": [0, 0, 0, 0, 0, 0, 0], "Co from the precursor alone, if its residues can form solids, and its carbon graphite, with no barrier": [0, 0, 0, 0, 0, 0, 0], "C left in broken ligands by its first dose": [0, 0, 0, 0, 0, 0, 0], "at_400_°C_where_the_cycles_give_no_growth": {"left_on_each_nm2": {}}}, "rev-vdW-DF2, if every adsorbate crowds every other": {"50 to 650 °C": "no growth of Co, with solid C favoured"}}, "one_simulated_cycle": {"about": "Cycle 100 of rev-vdW-DF2's simulation at 400 °C, on each nm². Only the largest amounts are given.", "doses": [{"dose": "Co(acac)3", "gases_given_off_less_taken_up": {}, "left_after_its_purge": {"C*": 14, "N*": 0.96}}, {"dose": "(CH3)2NNH2", "gases_given_off_less_taken_up": {"H2(g)": 0.29, "HCN(g)": 0.19, "(CH3)2NNH2(g)": -0.098}, "left_after_its_purge": {"C*": 14, "N*": 0.96}}]}, "simulated_window_up_to_400_°C": {"rev-vdW-DF2": "none", "r²SCAN+rVV10": "none", "optB88-vdW": "none", "RPBE": "none", "agreement": "No functional has one.", "rev-vdW-DF2, if every adsorbate crowds every other": "none", "rev-vdW-DF2, if the steps whose tops weren't found have no barrier": "none"}}